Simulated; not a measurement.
{"formula": "CaHf4N6", "space_group": "Cmcm", "property": "Bader charges", "method": {"name": "r²SCAN, with Bader's analysis of the density", "program": "our DFT code", "known_error": "In our tests on over 100 crystals, our DFT code's and VASP's mean charges of an element differed by 0.01 e in the median, and by about 0.3 e at most, in perchlorates, where our DFT code's match a calculation with all the electrons."}, "notes": ["Sites are numbered by element in the order of the structure's list, and are given only where an element's atoms differ by 0.05 e or more.", "A Bader charge is not an oxidation state: in a salt it's usually smaller, and in an alloy it also counts how the atoms share the space.", "Our own script averages the atoms' charges, and gives any maximum of the density on a bond between two like atoms of a non-metal or metalloid to those atoms.", "The values leave out spin–orbit coupling."], "values": {"mean_charges_e": {"Ca": 1.5, "Hf": 2.36, "N": -1.82}, "charges_of_unlike_sites_e": {"N1": -1.88, "N2": -1.75, "N3": -1.88, "N4": -1.78}, "mean_basin_volumes_Å3": {"Ca": 11.7, "Hf": 10.7, "N": 14.1}}, "structure": {"cell": {"a": 3.177, "b": 10.59, "c": 16.545}, "sites": [["Ca", "4c", 0, 0.1526, 0.25], ["Hf", "8f", 0, 0.103, 0.641], ["Hf", "8f", 0, 0.3683, 0.5484], ["N", "4a", 0, 0, 0], ["N", "4c", 0, 0.8158, 0.25], ["N", "8f", 0, 0.2659, 0.0791], ["N", "8f", 0, 0.4727, 0.6539]], "relaxed_in": "r²SCAN", "starting_structure": "a calculated one from the Alexandria database"}, "ground_state": {"method": "r²SCAN", "program": "our DFT code", "energy_above_hull_meV_per_atom": 0, "magnetic_order": "none"}, "notes_on_the_results": {"notes": ["The remaining notes are on the crystal's structure and ground state.", "At its size, the gap in r²SCAN is typically 20 to 40% too narrow, by our tests, and can be under half the real one."]}, "run_times": {"this_property": ["Our DFT code, r²SCAN single point with Bader charges (22 atoms, 160 k-points): 20 s on 16 vCPUs (AMD EPYC)."]}}